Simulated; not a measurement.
{"formula": "Ca2As2O7", "space_group": "C2/m", "property": "Raman spectrum", "method": {"name": "harmonic modes at Γ, from force constants, Born charges and Raman tensors by perturbation theory in r²SCAN, with Placzek's formula for a powder's areas at 532 nm and 300 K, off resonance", "program": "The DFT code, with our own scripts for the modes, their symmetries and their areas", "known_error": "In our tests on 40 insulators, half of 110 measured Raman lines were met within 1.4%, and nine in ten within 7%; none of those crystals had an imaginary mode at Γ."}, "notes": ["Strongest means of largest area. Widths aren't calculated, and a narrow line may stand taller.", "Only a few kinds of bond are examined in naming a mode's motion, so it may also stretch others.", "Wavevectors q are in the reciprocal axes of the conventional cell. After ≡ comes the shortest equivalent one.", "The remaining notes are on the crystal's structure and ground state.", "A real form can lie above another if it is made at high pressure or temperature. DFT can also misrank two forms, as r²SCAN puts rutile above anatase, and hcp Co above bcc.", "The gap in r²SCAN is typically 20 to 30% too narrow, by our tests."], "caution": "Some of these results are doubtful; see the notes after them.", "values": {"lines_allowed_by_symmetry": 15, "strongest_line_cm-1": null, "strongest_line_percent_of_area": null, "strongest_line_efficiency_1e-9_per_cm_per_sr": null, "total_efficiency_1e-9_per_cm_per_sr": null, "lines": [{"frequency_cm-1": 124, "symmetry": "Bg", "area_percent_of_strongest": null, "kinetic_energy_and_motion": "As 39%, Ca 31%, O 30%; turns As₂O₇ groups"}, {"frequency_cm-1": 149, "symmetry": "Ag", "area_percent_of_strongest": null, "kinetic_energy_and_motion": "As 44%, O 37%, Ca 20%; turns As₂O₇ groups"}, {"frequency_cm-1": 151, "symmetry": "Bg", "area_percent_of_strongest": null, "kinetic_energy_and_motion": "O 50%, Ca 45%"}, {"frequency_cm-1": 207, "symmetry": "Bg", "area_percent_of_strongest": null, "kinetic_energy_and_motion": "Ca 58%, O 34%"}, {"frequency_cm-1": 250, "symmetry": "Ag", "area_percent_of_strongest": null, "kinetic_energy_and_motion": "Ca 42%, O 33%, As 25%"}, {"frequency_cm-1": 298, "symmetry": "Ag", "area_percent_of_strongest": null, "kinetic_energy_and_motion": "O 50%, Ca 28%, As 22%"}, {"frequency_cm-1": 303, "symmetry": "Bg", "area_percent_of_strongest": null, "kinetic_energy_and_motion": "Ca 54%, O 36%"}, {"frequency_cm-1": 314, "symmetry": "Ag", "area_percent_of_strongest": null, "kinetic_energy_and_motion": "O 71%, As 25%; bends As₂O₇ groups"}, {"frequency_cm-1": 338, "symmetry": "Bg", "area_percent_of_strongest": null, "kinetic_energy_and_motion": "O 95%; bends As₂O₇ groups"}, {"frequency_cm-1": 369, "symmetry": "Ag", "area_percent_of_strongest": null, "kinetic_energy_and_motion": "O 72%, As 21%; bends As₂O₇ groups"}, {"frequency_cm-1": 414, "symmetry": "Bg", "area_percent_of_strongest": null, "kinetic_energy_and_motion": "O 77%, As 16%; bends As₂O₇ groups"}, {"frequency_cm-1": 467, "symmetry": "Ag", "area_percent_of_strongest": null, "kinetic_energy_and_motion": "O 61%, As 39%; bends As₂O₇ groups"}, {"frequency_cm-1": 863, "symmetry": "Ag", "area_percent_of_strongest": null, "kinetic_energy_and_motion": "O 86%; stretches As–O"}, {"frequency_cm-1": 866, "symmetry": "Bg", "area_percent_of_strongest": null, "kinetic_energy_and_motion": "O 79%, As 21%; stretches As–O antisymmetrically"}, {"frequency_cm-1": 875, "symmetry": "Ag", "area_percent_of_strongest": null, "kinetic_energy_and_motion": "O 90%; stretches As–O"}], "optical_modes_by_where_symmetry_allows_them": {"Raman": "8Ag + 7Bg", "infrared": "6Au + 9Bu"}, "mean_electronic_permittivity": 2.89}, "structure": {"cell": {"a": 7.064, "b": 9.321, "c": 4.909, "beta": 101.5}, "sites": [["Ca", "4g", 0, 0.3067, 0], ["As", "4i", 0.226, 0, 0.4092], ["O", "2c", 0, 0, 0.5], ["O", "4i", 0.381, 0, 0.7135], ["O", "8j", 0.2341, 0.1494, 0.2237]], "relaxed_in": "r²SCAN", "starting_structure": "a calculated one from the Materials Project"}, "ground_state": {"method": "r²SCAN", "program": "dft", "energy_above_hull_meV_per_atom": 9, "magnetic_order": "none"}, "notes_on_the_results": {"notes": ["By the unsettled areas, the line of largest area, at 875 cm⁻¹ and of symmetry Ag, has an efficiency of 114 × 10⁻⁹ per cm and steradian, and 29% of the area of all the lines. Together, they have 389 × 10⁻⁹ per cm and steradian.", "No strongest line or area counts as a value, since the structure is unstable as calculated.", "In the vibration at 875 cm⁻¹, with the largest move of an atom taken as 0.1 Å, the first-order changes of length include −0.01 to +0.12 Å for As–O (1.67 to 1.74 Å long, and changing most at 1.67) and −0.06 to −0.02 Å for Ca–O (2.32 to 2.39 Å long, and changing most at 2.34).", "For the three strongest lines by the unsettled areas, the sites with at least 15% of the kinetic energy are: O2 (78%) in the Ag line at 875 cm⁻¹; O3 (79%) in the Ag line at 863 cm⁻¹; Ca (42%), As (25%), O2 (17%) and O3 (16%) in the Ag line at 250 cm⁻¹. An element's sites are numbered in the structure's order.", "An imaginary frequency means that in r²SCAN the crystal would distort along that vibration. Moving the atoms along the vibration at 59i cm⁻¹ would lower the space group to C2.", "An imaginary mode, Au at 59i cm⁻¹, isn't Raman-active, and so isn't among the lines.", "Its harmonic spectrum, by frozen waves, has a mode of 78i cm⁻¹ at q = (1, 0, 1/2) ≡ (0, 1, 1/2), so the crystal may distort at 0 K, and all of this is for the undistorted structure.", "The remaining notes are on the crystal's structure and ground state.", "The crystal lies 9 meV per atom above another structure of this formula, one built by analogy with a form of Ca₂V₂O₇, in space group P-1."]}, "run_times": {"this_property": ["r²SCAN DFPT Γ-point phonons, permittivity and Born charges with their ground state (11 atoms, 60 k-points, further k-points of its own for the field's response): 19 s on 16 vCPUs (AMD EPYC).", "r²SCAN DFPT Raman tensors and χ⁽²⁾ with their ground state (11 atoms, 36 k-points, 80-point k-mesh for the density and further k-points of its own for the field's response): 65 s on 16 vCPUs (Intel Xeon).", "Together these used 22 vCPU-minutes."]}}